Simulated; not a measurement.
{"formula": "Sr4MnTi3O12", "space_group": "Im-3m", "property": "refractive index and optical absorption", "method": {"name": "r²SCAN+U by independent particles, moved to HSE06's gap, without excitons, local fields, phonons or spin–orbit coupling", "program": "dft", "known_error": "We have no test on magnets, and in our tests on 54 other crystals with direct gaps over 1.2 eV, it missed the refractive index measured below the gap by 3% on average."}, "notes": ["In a magnet one shift for all transitions is crude, and those within an ion's own shell, which colour many such crystals, are missing. Its magnetic order, with its orbitals, has less symmetry than the given structure, and so adds to any difference between polarisations. Domains, or warmth, would average that part out.", "The onsets share the error of HSE06's gap. In our tests on 44 magnetic insulators of 3d metals, HSE06 missed the measured gap, mostly an edge of absorption, by 0.7 eV on average, and was usually too wide.", "The remaining notes are on the crystal's structure and ground state.", "In our tests on oxides, the gap in r²SCAN with a U missed measured ones by 0.5 eV on average, and was about as often too wide as too narrow.", "r²SCAN+U can choose the wrong magnetic order, or give one to a crystal that really has none."], "caution": "Some of these results are doubtful; see the notes after them.", "structure": {"cell": {"a": 7.763}, "sites": [["Sr", "8c", 0.25, 0.25, 0.25], ["Mn", "2a", 0, 0, 0], ["Ti", "6b", 0, 0.5, 0.5], ["O", "12d", 0.25, 0, 0.5], ["O", "12e", 0.2462, 0, 0]], "relaxed_in": "r²SCAN+U (U = 1.7 eV on Mn and 1.4 eV on Ti)", "starting_structure": "a calculated one from the Alexandria database"}, "values": {"refractive_index_at_long_wavelengths": 2.26, "electronic_permittivity": 5.12, "refractive_index_at_589_nm": 2.36, "abbe_number": 16, "onset_of_direct_absorption_at_1_per_μm_eV": 3.5, "onset_above_band_gap_eV": 0.45, "onset_of_direct_absorption_at_10_per_μm_eV": 3.92, "direct_absorption_at_589_nm_per_μm": 0, "efficiency_of_an_ideal_solar_cell_0.5_μm_thick_by_direct_absorption_percent": 1.1}, "ground_state": {"method": "r²SCAN+U", "program": "dft", "energy_above_hull_meV_per_atom": 3, "magnetic_order": "antiferromagnetic"}, "notes_on_the_results": {"notes": ["Every transition is moved up by 1.09 eV, which makes the least direct gap 3.04 eV, as in HSE06. That is also its band gap. The calculated cell, of 40 atoms, is nearly 8 copies of a smaller one, whose bands it folds together, so the least direct gap here may be an indirect gap of that smaller cell.", "The transition across r²SCAN+U's least direct gap is forbidden or nearly so: its Kane energy 2|p|²/m is under 0.01 eV. The first transition at that point whose mean Kane energy is 1 eV or more lies 0.88 eV higher.", "Direct absorption that is under 1 per μm, but can still matter in a thick piece, begins at the least direct gap of 3.04 eV.", "The polarisations' onsets lie close together: their spread, from where one reaches 1 per μm to where all do, is 0.06 eV.", "Up to 10 eV, the mean ε₂, smoothed by 0.1 eV, has peaks of 9.2 at 5.8 eV and 5.3 at 6.7 eV.", "Sunlight (AM1.5G) offers 1.6 mA/cm² above the band gap of 3.04 eV, of which a film 500 nm thick on a mirror, with no reflection at its front, absorbs 0.5. With only the radiative loss of a perfect absorber with that gap, a film's efficiency would be 1.1%.", "The order of its spins splits polarisations that the given structure makes alike, so the spread of the onsets is unsure, and the birefringence may owe something to that order."]}, "run_times": {"this_property": ["HSE06 single point with band energies, 2 runs (40 atoms, 18 k-points, spin-polarised): 48 s (bands at 1 k-point) and 49 s (bands at 4 k-points) on 32 vCPUs (AMD EPYC).", "r²SCAN+U single point with independent-particle optics (40 atoms, 108 k-points, 350 bands, k·p interpolation between the k-points, spin-polarised): 4.2 min on 16 vCPUs (AMD EPYC).", "r²SCAN+U single point with independent-particle optics (40 atoms, 108 k-points, 1 k-point for the optics, 134 empty bands, spin-polarised): 97 s on 16 vCPUs (AMD EPYC).", "Together these used 2.4 vCPU-hours."]}}